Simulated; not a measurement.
{"formula": "Fe7Ni3", "space_group": "C2/m", "property": "orbital make-up of the electronic states", "method": {"name": "r²SCAN, with Löwdin's projections of the states", "program": "our DFT code", "known_error": "In our tests on 61 crystals, our DFT code and VASP agreed within 0.05 eV on a centre and 1 point on a share nine times in ten, but another choice of orbitals often changes a share by 10 to 60% of itself, and typically moves a centre by 0.1 eV, or by 0.3 for an early metal's d and 0.7 for a metal's p."}, "notes": ["Our DFT code projects the states on free atoms' orbitals, made orthogonal by Löwdin's method, and our own script averages over energy, so counts and shares are approximate.", "A shell's centre is the mean energy of the middle 80% of its filled states, over all its element's atoms, and its marks are the means around their 10% and 90% points. Its count includes its share of the bonds, so a formally empty shell has one too.", "Energies are from the Fermi level, and states are counted down to −12 eV. A shell may have gaps between its marks, so its centre is a mean and needn't be a level. Weight in a distant band can pull a mark far out, and the centre too.", "Densities of states are of both spins, and are converged to about 5%, except beside narrow peaks and in dips. Those at the Fermi level are averaged over about 0.1 eV, so beside a steep edge they take in its tail.", "The rest of the states lies in shells that aren't named, such as most elements' outer s, or in no orbital, as between the atoms. Most metals' empty p shells aren't projected on, so their neighbours' counts and shares take in part of that weight.", "The remaining notes are on the crystal's structure and ground state.", "r²SCAN puts the magnetic metals Cr, Fe and Co too low in energy beside many of their compounds, so one that has been made can seem unstable, most of all where that element is among its competing phases.", "r²SCAN can give a metal moments that are too large, or that the real one lacks, and can choose the wrong order."], "caution": "The crystal's structure or ground state is in some doubt; see the notes after the results.", "structure": {"cell": {"a": 14.344, "b": 2.9, "c": 5.651, "beta": 101.34}, "sites": [["Fe", "2a", 0, 0, 0], ["Fe", "4i", 0.2005, 0, 0.6023], ["Fe", "4i", 0.3982, 0, 0.1984], ["Fe", "4i", 0.4002, 0, 0.7007], ["Ni", "2c", 0, 0, 0.5], ["Ni", "4i", 0.1978, 0, 0.103]], "relaxed_in": "r²SCAN", "starting_structure": "a calculated one from the Alexandria database"}, "values": {"filled_shells": {"Fe 3d": {"electrons_per_atom": 6.7, "centre_eV": -2.9, "lower_mark_eV": -5.0, "upper_mark_eV": -1.0}, "Ni 3d": {"electrons_per_atom": 8.8, "centre_eV": -2.71, "lower_mark_eV": -4.5, "upper_mark_eV": -1.2}}, "states_at_the_fermi_level_per_eV_per_atom": 0.68, "mean_states_per_eV_per_atom_in_ranges_from_the_fermi_level": {"−1.5 to 0 eV": 0.91, "−0.3 to 0 eV": 0.73, "0 to 0.3 eV": 0.82, "0 to 1.5 eV": 0.79}, "shares_at_the_fermi_level_percent": {"Fe 3d": 50, "Ni 3d": 34, "the rest": 16}, "states_at_the_fermi_level_per_eV_per_atom_of_its_element": {"Fe 3d": 0.49, "Ni 3d": 0.76}}, "ground_state": {"method": "r²SCAN", "program": "our DFT code", "energy_above_hull_meV_per_atom": 39, "magnetic_order": "ferromagnetic"}, "notes_on_the_results": {"notes": ["Within 1.5 eV of the Fermi level the density of states, per eV and atom and averaged over about 0.1 eV, is highest (1.48) at −1.35 eV. Within 1.5 eV of the Fermi level it is lowest (0.51) at −0.50 eV.", "The remaining notes are on the crystal's structure and ground state.", "The crystal's relaxation moved far from the starting structure."]}, "run_times": {"this_property": ["Our DFT code, r²SCAN single point with density of states (10 atoms, 1,008 k-points, 6,348-point k-mesh for the density of states, spin-polarised): 4.9 min on 16 vCPUs (AMD EPYC)."]}}